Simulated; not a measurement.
{"formula": "Co2TiSn", "space_group": "P6_3/mmc", "property": "plasma frequency and Fermi velocity", "method": {"name": "r²SCAN", "program": "The DFT code and BoltzTraP2 26.3.1", "known_error": "In our tests on 28 metals, its plasma frequencies missed the measured ones by 13% in the median and were mostly too high, most of all in the magnets Fe and FeSn, at 1.7 and 2.6 times the measured."}, "notes": ["BoltzTraP2 interpolated the bands from 150 irreducible k-points. The sums over the Fermi surface are at 300 K, without spin–orbit coupling. The plasma frequency is Drude's, unscreened. All electrons are taken to have one mean free path λ, which isn't calculated. Correlations that make electrons heavier are left out.", "These are the figures of the magnetic order that is given, and can change much with that order.", "The remaining notes are on the crystal's structure and ground state.", "r²SCAN puts the magnetic metals Cr, Fe and Co too low in energy beside many of their compounds, so one that has been made can seem unstable, most of all where that element is among its competing phases.", "r²SCAN can give a metal moments that are too large, or that the real one lacks, and can choose the wrong order."], "structure": {"cell": {"a": 4.224, "c": 7.495}, "sites": [["Co", "4f", "1/3", "2/3", 0.5991], ["Ti", "2a", 0, 0, 0], ["Sn", "2c", "1/3", "2/3", 0.25]], "relaxed_in": "r²SCAN", "starting_structure": "a calculated one from the Open Quantum Materials Database"}, "values": {"plasma_frequency_eV": 1.84, "rms_fermi_velocity_1e5_m_per_s": 3.02, "resistivity_times_mean_free_path_1e-16_ohm_m2": 46.0, "lowest_plasma_frequency_eV": 1.71, "highest_plasma_frequency_eV": 2.08, "resistivity_times_mean_free_path_along_best_axis_1e-16_ohm_m2": 37.4, "resistivity_times_mean_free_path_along_worst_axis_1e-16_ohm_m2": 52.0, "spin_polarisation_of_current_percent": 100}, "ground_state": {"method": "r²SCAN", "program": "dft", "energy_above_hull_meV_per_atom": 128, "magnetic_order": "ferromagnetic"}, "notes_on_the_results": {"notes": ["The plasma frequency is 1.71 eV in the ab plane and 2.08 along c, with a root mean square of 1.84.", "The resistivity times λ is 52.0 × 10⁻¹⁶ Ω m² in the ab plane and 37.4 along c, with a harmonic mean of 46.0.", "The mean plasma frequency is 1.84 eV for the majority spin and 0.05 eV for the minority spin, which add in squares. In these sums the two spins have 0.21 and 0.00 states per eV and atom. With one relaxation time, the current's spin polarisation is 100%, in favour of the majority spin.", "The remaining notes are on the crystal's structure and ground state.", "The crystal lies 128 meV per atom above another structure of this formula, a measured one (COD 1525529) in space group Fm-3m."]}, "run_times": {"this_property": ["r²SCAN single point with band energies, 3 runs (8 atoms, 1,008 k-points, spin-polarised): from 9 s (bands at 64 k-points) to 32 s (bands at 320 k-points) on 16 vCPUs, summing to 65 s.", "BoltzTraP2, band interpolation and Boltzmann transport, 2 runs (8 atoms): 4 s (6 bands, 64 irreducible k-points) and 4 s (8 bands, 150 irreducible k-points) on 4 vCPUs (Intel Xeon).", "Together these used 18 vCPU-minutes."]}}